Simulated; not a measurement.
{"formula": "Sc3Rh4", "space_group": "R-3", "property": "plasma frequency and Fermi velocity", "method": {"name": "r²SCAN", "program": "The DFT code and BoltzTraP2 26.3.1", "known_error": "In our tests on 28 metals, its plasma frequencies missed the measured ones by 13% in the median and were mostly too high, most of all in the magnets Fe and FeSn, at 1.7 and 2.6 times the measured."}, "notes": ["BoltzTraP2 interpolated the bands from 1483 irreducible k-points. The sums over the Fermi surface are at 300 K, without spin–orbit coupling. The plasma frequency is Drude's, unscreened. All electrons are taken to have one mean free path λ, which isn't calculated. Correlations that make electrons heavier are left out."], "structure": {"cell": {"a": 11.866, "c": 5.518}, "sites": [["Sc", "18f", 0.0432, 0.2254, 0.193], ["Rh", "3a", 0, 0, 0], ["Rh", "3b", 0, 0, 0.5], ["Rh", "18f", 0.0482, 0.2451, 0.676]], "relaxed_in": "r²SCAN", "starting_structure": "a calculated one from the Alexandria database"}, "values": {"plasma_frequency_eV": 2.8, "rms_fermi_velocity_1e5_m_per_s": 3.0, "resistivity_times_mean_free_path_1e-16_ohm_m2": 21.1, "lowest_plasma_frequency_eV": 2.72, "highest_plasma_frequency_eV": 2.94, "resistivity_times_mean_free_path_along_best_axis_1e-16_ohm_m2": 19.6, "resistivity_times_mean_free_path_along_worst_axis_1e-16_ohm_m2": 21.9}, "ground_state": {"method": "r²SCAN", "program": "dft", "energy_above_hull_meV_per_atom": 24, "magnetic_order": "none"}, "notes_on_the_results": {"notes": ["The plasma frequency is 2.72 eV in the ab plane and 2.94 along c, with a root mean square of 2.80. On their own k-mesh, these sums have 0.53 states per eV and atom at the Fermi level.", "The resistivity times λ is 21.9 × 10⁻¹⁶ Ω m² in the ab plane and 19.6 along c, with a harmonic mean of 21.1."]}, "run_times": {"this_property": ["r²SCAN single point with band energies, 8 runs (14 atoms, 250 k-points): from 11 s (bands at 62 k-points) to 36 s (bands at 742 k-points) on 16 vCPUs (AMD EPYC), summing to 3.5 min.", "BoltzTraP2, band interpolation and Boltzmann transport, 4 runs (14 atoms): from 3 s (6 bands, 62 irreducible k-points) to 11 s (7 bands, 1,483 irreducible k-points) on 4 vCPUs (AMD EPYC), summing to 20 s.", "Together these used 57 vCPU-minutes."]}}